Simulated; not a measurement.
{"formula": "TiVAu", "space_group": "P4/nmm", "property": "Bader charges", "method": {"name": "r²SCAN, with Bader's analysis of the density", "program": "our DFT code", "known_error": "In our tests on over 100 crystals, our DFT code's and VASP's mean charges of an element differed by 0.01 e in the median, and by about 0.3 e at most, in perchlorates, where our DFT code's match a calculation with all the electrons."}, "notes": ["A Bader charge is not an oxidation state: in a salt it's usually smaller, and in an alloy it also counts how the atoms share the space.", "Our own script averages the atoms' charges, and gives any maximum of the density on a bond between two like atoms of a non-metal or metalloid to those atoms.", "Electrons between the atoms, as in an electride, count as an atom's unless the density has a maximum there.", "The values leave out spin–orbit coupling.", "The remaining notes are on the crystal's structure and ground state.", "r²SCAN can give a metal moments that are too large, or that the real one lacks, and can choose the wrong order.", "r²SCAN's large moments on V made several metals' volumes over 5% too large in our tests."], "structure": {"origin_choice": 2, "cell": {"a": 3.314, "c": 8.826}, "sites": [["Ti", "2c", 0.25, 0.25, 0.2453], ["V", "2c", 0.25, 0.25, 0.9293], ["Au", "2c", 0.25, 0.25, 0.5967]], "relaxed_in": "r²SCAN", "starting_structure": "a calculated one from the Alexandria database"}, "values": {"mean_charges_e": {"Ti": 1.17, "V": -0.13, "Au": -1.05}, "mean_basin_volumes_Å3": {"Ti": 11.4, "V": 15.8, "Au": 21.3}}, "ground_state": {"method": "r²SCAN", "program": "our DFT code", "energy_above_hull_meV_per_atom": 34, "magnetic_order": "antiferromagnetic"}, "run_times": {"this_property": ["Our DFT code, r²SCAN single point with Bader charges, 2 runs (6 atoms, 1,024 k-points, spin-polarised): 2.3 to 2.7 min each on 4 vCPUs (AMD EPYC)."]}}